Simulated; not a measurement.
{"formula": "NaAsS2", "space_group": "P2_1/c", "property": "the band gap in LAK, TASK, mTASK or HLE17, semilocal stand-ins for a hybrid", "method": {"name": "a meta-GGA made for gaps, starting from the crystal as relaxed in r²SCAN", "program": "VASP 6.6.1", "settings": {"functional": "TASK"}, "run_in": "TASK", "in_general": "Each meta-GGA is self-consistent on the ground state's structure and magnetic order, without spin–orbit coupling. Against measured gaps, our mean signed errors for s–p semiconductors and for insulators over 4.5 eV were: TASK +0.1 and −0.5 eV, mTASK +0.4 and +0.5, LAK −0.2 and −2.4, HLE17 −0.3 and −1.7, and r²SCAN −0.6 and −2.5. All were low for oxides with empty d shells, and TASK averaged −0.7 in oxides and fluorides. VASP gives the levels, and our own scripts find the band edges. Any check in GPAW calls Libxc through a wrapper of our own for LAK and HLE17, and makes some of its PAW files afresh.", "caveats": ["Where Na or a heavier alkali is a main cation, and any other metal is Bi or of groups 1 and 2, TASK can make a gap far too wide."]}, "notes": ["Where Na or a heavier alkali is a main cation, and any other metal is Bi or of groups 1 and 2, TASK can make a gap far too wide. TASK gives CsK₂Sb 2.9 eV, for a measured 1.2 (as quoted by Aryal et al., 2025). In our 19 such crystals to which r²SCAN gives under 3.5 eV, TASK lay 1.1 eV over HSE06 on average, though HSE06 may itself be too low."], "values": {"band_gap_in_TASK_in_eV": 1.98, "excess_of_the_least_direct_gap_over_the_band_gap_in_TASK_in_eV": 0}, "structure": {"cell": {"a": 5.855, "b": 11.526, "c": 5.608, "beta": 90.65}, "sites": [["Na", "4e", -0.0013, 0.1248, 0.2631], ["As", "4e", 0.4423, 0.1444, 0.7499], ["S", "4e", 0.0725, 0.1258, 0.7644], ["S", "4e", 0.4942, 0.6606, 0.1605]], "relaxed_in": "r²SCAN", "starting_structure": "a measured one from the Crystallography Open Database"}, "notes_on_the_results": {"notes": ["Band gap in TASK, by VASP, on the structure that r²SCAN gave: 1.98 eV, direct, at the zone-boundary point k = (0.5, 0, 0). Here k is in the reciprocal axes of the conventional cell.", "Band gap in r²SCAN itself, by our DFT code in the ground state: 1.55 eV, direct, at the zone-boundary point k = (0.5, 0, 0)."]}, "run_times": {"this_calculation": ["VASP, TASK ground state and band-edge search (16 atoms, 24 k-points): 4.6 min on 16 vCPUs (Intel Xeon)."]}}